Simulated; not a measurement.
{"formula": "Ca2TaVO6", "space_group": "P-1", "property": "refractive index and optical absorption", "method": {"name": "r²SCAN+U by independent particles, moved to HSE06's gap, without excitons, local fields, phonons or spin–orbit coupling", "program": "dft", "known_error": "We have no test on magnets, and in our tests on 54 other crystals with direct gaps over 1.2 eV, it missed the refractive index measured below the gap by 3% on average."}, "notes": ["HSE06 can hold up moments and open a false gap in a compound that is really a metal, as many with one d electron or a mixed valence are.", "The onsets share the error of HSE06's gap. In our tests on seven magnetic oxides of Ti or V, HSE06's gap was 0.9 to 2.2 eV wider than the measured one.", "The remaining notes are on the crystal's structure and ground state.", "In our tests on oxides, the gap in r²SCAN with a U missed measured ones by 0.5 eV on average, and was about as often too wide as too narrow.", "r²SCAN+U can choose the wrong magnetic order, or give one to a crystal that really has none.", "With a U, an order of the d orbitals can distort a crystal far more than it really does."], "caution": "Some of these results are doubtful; see the notes after them.", "structure": {"cell": {"a": 5.449, "b": 5.453, "c": 5.509, "alpha": 119.53, "beta": 119.31, "gamma": 90.35}, "sites": [["Ca", "2i", 0.2519, 0.7328, 0.4854], ["Ta", "1a", 0, 0, 0], ["V", "1e", 0.5, 0.5, 0], ["O", "2i", 0.1958, 0.6954, 0.0007], ["O", "2i", 0.2561, 0.1543, 0.9116], ["O", "2i", 0.2954, 0.2928, 0.4897]], "relaxed_in": "r²SCAN+U (U = 1 eV on V)", "starting_structure": "a calculated one from the Alexandria database"}, "values": {"refractive_index_at_long_wavelengths": 2.08, "electronic_permittivity": 4.34, "refractive_index_at_589_nm": 2.14, "refractive_index_at_589_nm_by_polarisation": {"at 21° from c": 2.11, "at 49° from a": 2.14, "at 43° from a": 2.17}, "birefringence_at_long_wavelengths": 0.043, "birefringence_at_589_nm": 0.051, "abbe_number": null, "onset_of_direct_absorption_at_1_per_μm_eV": 4.21, "onset_above_band_gap_eV": 1.84, "onset_of_direct_absorption_at_10_per_μm_eV": 4.38, "direct_absorption_at_589_nm_per_μm": 0, "efficiency_of_an_ideal_solar_cell_0.5_μm_thick_by_direct_absorption_percent": 3.9}, "ground_state": {"method": "r²SCAN+U", "program": "dft", "energy_above_hull_meV_per_atom": 17, "magnetic_order": "antiferromagnetic"}, "notes_on_the_results": {"notes": ["Every transition is moved up by 1.46 eV, which makes the least direct gap 2.52 eV, as in HSE06. The band gap in HSE06 is 2.38 eV, and without phonons nothing is absorbed between the two.", "The transition across r²SCAN+U's least direct gap is forbidden or nearly so: its Kane energy 2|p|²/m is under 0.01 eV. The first transition at that point whose mean Kane energy is 1 eV or more lies 2.28 eV higher.", "Direct absorption that is under 1 per μm, but can still matter in a thick piece, begins at the least direct gap of 2.52 eV.", "Some polarisation reaches 1 per μm at 2.73 eV, but from 3.41 to 4.11 eV none does, and only at 4.31 eV do they all. The first polarisation lies at 21° from a and the last at 38° from a, 17° apart. In between, the strongest absorption falls back to 0.26 per μm, at 3.54 eV.", "Up to 10 eV, the mean ε₂, smoothed by 0.1 eV, has peaks of 0.12 at 3.0 eV, 3.5 at 4.6 eV and 6.8 at 7.4 eV.", "The mean index rises by 0.0537 from 656 to 486 nm, for an Abbe number of 21.3, which doesn't count, since the crystal absorbs at or near those wavelengths.", "Sunlight (AM1.5G) offers 7.8 mA/cm² above the band gap of 2.38 eV, of which a film 500 nm thick on a mirror, with no reflection at its front, absorbs 2.1 by direct transitions. With only the radiative loss of a perfect absorber with that gap, a film's efficiency would be 3.9%. That is as uncertain as the absorption near the edge.", "The shift exceeds the gap that it corrects, so the strength of the absorption near the edge is uncertain. Where that absorption is strong, the index is uncertain too, even at long wavelengths. In a magnet one shift for all transitions is crude, and those within an ion's own shell, which colour many such crystals, are missing.", "A weaker band lies below the main absorption, and the onset at 1 per μm may be either's.", "The remaining notes are on the crystal's structure and ground state.", "The crystal's relaxation began in space group C2/m with 10 atoms in the primitive cell, and didn't keep that symmetry.", "The crystal lies 17 meV per atom above another structure of this formula, one from Alexandria in space group P2_1/c."]}, "run_times": {"this_property": ["HSE06 single point with band energies (20 atoms, 32 k-points, bands at 1 k-point, spin-polarised): 45 s on 16 vCPUs (AMD EPYC).", "r²SCAN+U single point with independent-particle optics (20 atoms, 196 k-points, 176 bands, k·p interpolation between the k-points, spin-polarised): 98 s on 16 vCPUs (Intel Xeon).", "r²SCAN+U single point with independent-particle optics (20 atoms, 196 k-points, 1 k-point for the optics, 66 empty bands, spin-polarised): 57 s on 16 vCPUs (AMD EPYC).", "Together these used 53 vCPU-minutes."]}}